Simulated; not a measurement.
{"formula": "SiSe", "space_group": "Cmc2_1", "property": "Seebeck coefficient against doping and temperature", "of": {"carriers": "holes"}, "method": {"name": "Boltzmann equation at a constant relaxation time, on HSE06's bands with spin–orbit coupling, as our own script fitted them to its levels and r²SCAN's", "program": "The DFT code and BoltzTraP2 26.3.1", "known_error": "In our tests on 16 doped crystals with gaps under 1 eV in r²SCAN, it missed 66 measured coefficients by 20 μV/K in the median, and nine in ten by under 70."}, "notes": ["BoltzTraP2 interpolated the bands from 338 k-points that symmetry leaves distinct, and misses further points near the edges by about 1 meV.", "Each mass is that of one parabolic band with as many holes and the same conductivity or Seebeck coefficient. Those are of the holes alone, and count the undoped crystal's own among them.", "The values without an axis are for grains of all orientations side by side.", "While one sign of carrier conducts, the coefficient depends on how the relaxation time changes with energy, and not on its length. The second set of values has scattering in proportion to the density of states, which in doped crystals missed measurements by more, nearly always falling short, and sometimes had the wrong sign.", "The highest power factor is sought among the dopings of 10¹⁷ to 10²¹ per cm³ that give the coefficient the carriers' own sign, and leave the Fermi level within 0.5 eV of the gap.", "Doping only moves the Fermi level in the static crystal's bands, which is crude at 10²¹ per cm³. Phonon drag and polarons are left out, and whether the crystal can be so doped or so heated isn't calculated."], "caution": "Some of these results are doubtful; see the notes after them.", "values": {"net_doping_per_cm3": [1e+18, 1e+19, 1e+20, 1e+21], "seebeck_coefficient_microvolt_per_K": {"300 K": [514, 317, 133, 28], "600 K": [594, 396, 203, 56], "900 K": [569, 442, 248, 82]}, "seebeck_coefficient_with_scattering_by_density_of_states_microvolt_per_K": {"300 K": [476, 281, 108, 11], "600 K": [557, 360, 170, 25], "900 K": [485, 402, 209, 46]}, "seebeck_coefficient_by_axis_microvolt_per_K": {"a": {"300 K": [535, 338, 154, 40], "600 K": [623, 425, 231, 78], "900 K": [502, 476, 282, 112]}, "b": {"300 K": [504, 307, 124, 17], "600 K": [580, 382, 189, 30], "900 K": [609, 421, 225, 42]}, "c": {"300 K": [517, 320, 135, 30], "600 K": [597, 399, 206, 60], "900 K": [564, 445, 251, 87]}}, "conductivity_over_relaxation_time_1e18_per_ohm_m_s": {"300 K": [0.036, 0.36, 3.7, 34], "600 K": [0.037, 0.37, 3.7, 33], "900 K": [0.038, 0.36, 3.6, 32]}, "conductivity_over_relaxation_time_by_axis_1e18_per_ohm_m_s": {"a": {"300 K": [0.0072, 0.073, 0.83, 13], "600 K": [0.0088, 0.089, 0.95, 13], "900 K": [0.012, 0.1, 1.0, 13]}, "b": {"300 K": [0.033, 0.33, 3.2, 21], "600 K": [0.031, 0.3, 2.9, 20], "900 K": [0.029, 0.27, 2.7, 18]}, "c": {"300 K": [0.068, 0.69, 7.1, 67], "600 K": [0.07, 0.7, 7.1, 66], "900 K": [0.075, 0.7, 7.0, 64]}}, "undoped_seebeck_coefficient_microvolt_per_K": {"600 K": -267, "900 K": -185}, "undoped_seebeck_coefficient_with_scattering_by_density_of_states_microvolt_per_K": {"600 K": -526, "900 K": -341}, "undoped_seebeck_coefficient_by_axis_microvolt_per_K": {"a": {"600 K": -694, "900 K": -459}, "b": {"600 K": 676, "900 K": 522}, "c": {"600 K": -324, "900 K": -225}}, "undoped_conductivity_over_relaxation_time_1e18_per_ohm_m_s": {"600 K": 0.00036, "900 K": 0.017}, "undoped_conductivity_over_relaxation_time_by_axis_1e18_per_ohm_m_s": {"a": {"600 K": 0.0002, "900 K": 0.0093}, "b": {"600 K": 0.00013, "900 K": 0.0056}, "c": {"600 K": 0.00074, "900 K": 0.035}}, "undoped_carriers_of_each_sign_per_cm3": {"600 K": 3500000000000000.0, "900 K": 1.7e+17}, "fermi_level_below_the_valence_band_top_eV": {"300 K": [-0.09, -0.03, 0.06, 0.33], "600 K": [-0.23, -0.11, 0.03, 0.32], "900 K": [-0.39, -0.21, -0.02, 0.31]}, "conductivity_mass_in_electron_masses": {"300 K": [0.78, 0.77, 0.76, 0.84], "600 K": [0.77, 0.77, 0.77, 0.86], "900 K": [0.79, 0.79, 0.79, 0.89]}, "seebeck_mass_in_electron_masses": {"300 K": [1.2, 1.2, 1.1, 0.95], "600 K": [1.1, 1.1, 1.1, 0.95], "900 K": [1.0, 1.0, 1.0, 0.96]}, "highest_power_factor_over_relaxation_time_1e10_W_per_m_K2_s": {"300 K": 6.6, "600 K": 16, "900 K": 27}, "doping_at_that_power_factor_per_cm3": {"300 K": 9e+19, "600 K": 2e+20, "900 K": 3e+20}, "seebeck_coefficient_at_that_power_factor_microvolt_per_K": {"300 K": 144, "600 K": 147, "900 K": 154}, "gap_of_these_bands_eV": 1.01}, "structure": {"cell": {"a": 3.506, "b": 14.032, "c": 3.967}, "sites": [["Si", "4a", 0, 0.0457, 0], ["Se", "4a", 0, 0.3493, 0.4433]], "relaxed_in": "r²SCAN+rVV10", "starting_structure": "a calculated one from the Alexandria database"}, "ground_state": {"method": "r²SCAN+rVV10", "program": "dft", "energy_above_hull_meV_per_atom": 47, "magnetic_order": "none"}, "notes_on_the_results": {"notes": ["The bands are r²SCAN's, corrected by a fit to HSE06's own levels at 70 k-points. Near the edges the fit misses a point that is left out of it by about 1 meV, on average.", "The bands have a gap of 1.01 eV, against a gap of 0.62 eV in r²SCAN with spin–orbit coupling.", "Within 0.3 eV of their top, the valence bands have maxima at the zone-boundary point k = (0, 1, 0) (one valley). Here k is in the reciprocal axes of the conventional cell. Valleys with a barrier of under 15 meV between them count as one.", "The undoped crystal's own electrons and holes change the coefficient by 10 μV/K or more up to 10¹⁸ per cm³ at 900 K, and the second set's often at heavier doping and lower temperature too. Those values hang on the gap, and on giving electrons and holes the same relaxation time.", "The undoped values hang on the gap, and the coefficient above all on the assumption that electrons and holes have the same relaxation time. At 600 K they hold only for a perfect crystal, since a real one's defects can outnumber so few carriers. At 300 K the gap is too wide for the sums to give them.", "The remaining notes are on the crystal's structure and ground state.", "At its size, the gap in r²SCAN+rVV10 is typically 20 to 40% too narrow, by our tests, and can be under half the real one."]}, "run_times": {"this_property": ["r²SCAN single point, 2 runs (4 atoms): 5 s (100 k-points) and 5 s (450 k-points) on 4 vCPUs.", "r²SCAN single point with band energies, 2 runs (4 atoms, 216 k-points): 10 s (bands at 221 k-points) and 12 s (bands at 15 k-points) on 4 vCPUs.", "r²SCAN+SOC single point with band energies, 3 runs (4 atoms, 216 k-points): from 10 s (bands at 125 k-points) to 17 s (bands at 96 k-points) on 16 vCPUs (AMD EPYC), summing to 38 s.", "r²SCAN+SOC single point with band energies, 2 runs (4 atoms, 216 k-points): 9 s (bands at 3 k-points) and 12 s (bands at 22 k-points) on 4 vCPUs (AMD EPYC).", "Gaussian-process model of a hybrid's correction to the bands, 3 runs: 1 s each on 4 vCPUs (Intel Xeon), summing to 3 s.", "HSE06+SOC single point with band energies, 2 runs (4 atoms, 72 k-points, light settings): 47 s (bands at 20 k-points) and 87 s (bands at 28 k-points) on 16 vCPUs (AMD EPYC).", "BoltzTraP2, band interpolation and Boltzmann transport (4 atoms, 8 bands, 338 irreducible k-points): 5 s on 4 vCPUs (Intel Xeon).", "BoltzTraP2, band interpolation and search for valleys (4 atoms, 8 bands, 338 irreducible k-points): 4 s on 4 vCPUs (Intel Xeon).", "Together these used 50 vCPU-minutes."]}}